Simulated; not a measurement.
{"formula": "YNiSi3", "space_group": "Cmmm", "property": "relaxed structure and ground state", "method": {"name": "BLYP", "program": "dft", "in_general": "The crystal is relaxed with density functional theory in a plane-wave PAW code, using BLYP, a GGA functional, with spin. DFT starts from a learned potential's guess (PET-MAD or PET-OMat) where that lies near the starting structure, and from the starting structure too where the guess goes far. A few collinear magnetic orders are tried wherever a moment survives, and the relaxation keeps the starting symmetry unless such an order lowers it. All this is at 0 K, for perfectly ordered crystals, without zero-point energy, spin–orbit coupling, a Hubbard U or long-range dispersion forces."}, "structure": {"cell": {"a": 4.01, "b": 21.196, "c": 4.055}, "sites": [["Y", "4i", 0, 0.1691, 0], ["Ni", "4j", 0, 0.391, 0.5], ["Si", "4i", 0, 0.4439, 0], ["Si", "4j", 0, 0.0561, 0.5], ["Si", "4j", 0, 0.2825, 0.5]], "relaxed_in": "BLYP", "starting_structure": "a calculated one from the Materials Project", "before_relaxation": {"space_group": "Cmmm", "cell": {"a": 3.916, "b": 20.938, "c": 3.96}, "sites": [["Y", "4i", 0, 0.1688, 0], ["Ni", "4j", 0, 0.3902, 0.5], ["Si", "4i", 0, 0.4438, 0], ["Si", "4j", 0, 0.0562, 0.5], ["Si", "4j", 0, 0.2825, 0.5]]}}, "values": {"volume_Å3_per_atom": 17.23, "density_g_per_cm3": 4.47, "formation_energy_eV_per_atom": -0.526, "band_gap_eV": 0.0, "magnetic_order": "none"}, "notes_on_the_results": {"notes": ["Relaxed YNiSi₃: space group Cmmm, 10 atoms in the primitive cell, 17.23 Å³ per atom, 4.47 g/cm³", "Neighbours: Y has 10 Si (4 at 3.03, 2 at 3.12 and 4 at 3.14 Å) and 4 Ni at 3.12 Å. Ni has 5 Si (3 at 2.30 and 2 at 2.32 Å) and 4 Y at 3.12 Å. Si1 has 2 Ni at 2.32 Å, 1 Si at 2.38 Å and 2 Y at 3.12 Å [4 more Si at 2.85 Å]. Si2 has 2 Ni at 2.30 Å, 1 Si at 2.38 Å and 2 Y at 3.14 Å [4 more Si at 2.85 Å]. Si3 has 1 Ni at 2.30 Å, 2 Si at 2.43 Å and 6 Y (4 at 3.03 and 2 at 3.14 Å). The shortest Y–Y distance is 3.97 Å.", "Formation energy: −0.526 eV per atom, from hcp Y (space group P6_3/mmc), ferromagnetic fcc Ni (space group Fm-3m) and Si (space group Fd-3m).", "Magnetism: no moments. No lower state came from starting with parallel spins.", "Band gap (BLYP): none, so it is a metal. Its electrons could fill whole bands, but these overlap the next by at least 1.87 eV. The density of states at the Fermi level, averaged over about 0.1 eV, is 0.26 per eV per atom."]}, "run_times": {"this_calculation": ["BLYP single point, 5 runs (10 atoms): from 6 s (60 k-points, spin-polarised) to 29 s (243 k-points, spin-polarised, light settings) on 4 vCPUs (AMD EPYC), summing to 78 s.", "BLYP relaxation (10 atoms, 240 k-points, 7 steps): 16 s on 4 vCPUs (AMD EPYC).", "BLYP relaxation (10 atoms, 560 k-points, 4 steps): 8 s on 16 vCPUs (AMD EPYC).", "BLYP single point with band energies (10 atoms, 320 k-points, bands at 239 k-points): 6 s on 16 vCPUs (AMD EPYC).", "Together these used 10 vCPU-minutes."]}}